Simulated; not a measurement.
{"film": "amorphous In–Ga–Zn oxide (In:Ga:Zn = 10:1:1)", "defect": "one added H", "method": "Plane-wave PAW DFT in VASP 6.6.1, with the potentials In_d, Ga_d_GW, Zn, O and H, at 450 eV, in a periodic amorphous cell of about 72 metal atoms, made self-consistent at the one k-point (¼, ¼, ¼). Each run begins with a rough one in PBEsol, which in a charged cell gives a BRMIX warning, as it starts from neutral atoms. Every run is a single point at a structure that r²SCAN relaxed in our DFT code, in a cell that a learned potential had quenched. A defect's structure is a minimum from a search about one site. It needn't be the lowest there, nor its charge the stable one. The cell has one defect for about 100 O, and a uniform background cancels any charge. Its O are matched to the perfect film's by the least movement, which also names any vacant site, and a distance from the defect is from the nearest of that site and its H. r²SCAN and LAK are meta-GGAs, and HSE06 is a screened hybrid. A quadrupole coupling, as NMR sees it, is C_Q = eQV_zz/h, where V_zz is the largest principal value in size of the electric field gradient at the nucleus, with the atoms at rest and no spin. η is that tensor's asymmetry, from 0 to 1, and near 1 the sign of C_Q means little. Q is 2.85783 for ²H, −25.58 for ¹⁷O, 772 for ¹¹⁵In, 107 for ⁷¹Ga and 122 for ⁶⁷Zn, in mb (Pyykkö, Mol. Phys. 116, 1328, 2018), the last good to 8%. The cores are frozen, so their polarisation is left out. The atoms described are any H, any hydroxyl's O, the nearest metal to any H on metal and, where electrons are trapped, the nearby metal or pair of metals whose spheres gain most s electrons in r²SCAN. Beside an H, those must also match the metals that hold the electrons in our DFT code. If that leaves no O or no metal, the most changed one is added, which is that within 4 Å whose 1s level the defect moves most, up or down. In, Ga and Zn count as bonded to O within 2.65, 2.35 and 2.5 Å, and to H within 2.45, 2.2 and 2.25, and H to O within 1.3.", "film's_making": "The film is modelled by 7 cubic, periodic and stoichiometric cells of 177 atoms, with no surface and no hydrogen of their own. A learned potential cooled each from a melt, at 30 K/ps from 1,900 to 700 K, at no pressure. Most compositions were cooled more slowly, but those like this one then tend to crystallise. 1 more of this film's cells was dropped for beginning to crystallise. r²SCAN relaxed the cells to zero pressure, though a cube keeps a shear stress of about 1 GPa, and aged them: it put a vacancy (neutral, and +2) or a proton at each O, or a hydride beside each metal atom, relaxed, undid that and relaxed again, and kept any form that was over 0.04 eV lower with no O–O or metal–metal bond. A wider search can still find lower ones. A sputtered or ALD film isn't made so, and its structure may differ.", "known_errors": "Against PySCF's r²SCAN with all electrons in 11 small molecules, the gradients at In, Ga and Zn were on average 10 to 12% too small with the usual potentials, and 2 to 4% with semicore ones, which free the next s and p shells. With either they were about 4% too small at O, and 3% too large at H. In four cells of amorphous InGaZnO₄, semicore potentials raised In's by 10%, Ga's by 9% and Zn's by 4%. No value here is corrected for that. In five defects' cells with the usual potentials, a cutoff of 600 eV or four k-points moved an element's in r²SCAN by under 1% on average. No larger cell was tried, and no second code has repeated a film.", "lab_check": "Against seven measured couplings of Zn, Ga and O in crystalline oxides and hydroxides, r²SCAN's median miss was 20%, which misses our bar of 15%, LAK's 20% and HSE06's 18%. r²SCAN's were 20 to 26% too small at three Ga, 43% at the one Zn, and up to 17% too large at three O. With semicore potentials, which we tried afterwards, its median miss was 18%. We found none at In or H, or in a film.", "series": "Quadrupole couplings: added H atoms in amorphous In–Ga–Zn oxide (In:Ga:Zn = 10:1:1)", "cell": {"name": "cell 6, site 133", "atoms_with_no_defect": "In60 Ga6 Zn6 O105", "side_Å": 13.31, "film's_density_g/cm³": 6.57}, "charge": "−1", "hydrogen_is": "a hydroxyl", "atoms_within_4_Å_of_the_defect_or_described_below,_by_their_numbers_in_this_cell,_xyz_in_Å": "H 177: 0.00 0.00 0.00; O 133: -0.98 0.01 -0.01; O 116: 1.82 -1.33 -0.68; In 2: -1.42 -0.63 -2.18; O 175: 1.87 1.52 -1.33; In 8: -1.65 1.58 1.54; Zn 67: 0.52 -1.02 2.67; O 74: -0.96 2.84 0.02; O 81: -1.15 -2.53 -1.11; O 159: -0.23 0.75 2.90; O 103: -0.17 -2.52 1.66; In 36: -2.20 -2.19 0.89; In 30: 0.87 -3.15 -0.11; In 57: 1.07 3.19 -0.26; O 112: -0.66 1.11 -3.12; In 7: -1.65 2.61 -1.95; O 130: -3.10 0.89 -1.81; In 18: 1.96 -1.68 -2.72; In 19: 3.54 -1.22 0.49; O 96: 2.48 -1.18 2.63; O 128: 1.84 2.92 1.69; In 25: -4.09 0.08 -0.07", "about_this_form": ["In r²SCAN this form's highest filled level lies over the conduction edge or within 0.3 eV of it, so in a larger cell the band may take its electrons.", "Its H is bonded as at charge +1, and metals nearby trap the two further electrons. Except in Ga-rich films with no In, such forms nearly always lie over their site's form at +1 in HSE06, even with the Fermi level at the conduction edge."], "nuclei": [{"nucleus": "²H of atom 177", "is": "a hydroxyl's H", "neighbours_(and_how_many_O_each_metal_has)": "nearest O at 0.975 and 2.35 Å; its O has In at 2.30 Å (6 O), In at 2.31 Å (6 O)", "C_Q_MHz": {"r²SCAN": 0.28, "LAK": 0.28, "HSE06": 0.282}, "η": {"r²SCAN": 0.06, "LAK": 0.06, "HSE06": 0.06}}, {"nucleus": "¹⁷O of atom 133", "is": "a hydroxyl's O", "neighbours_(and_how_many_O_each_metal_has)": "In at 2.30 Å (6 O), In at 2.31 Å (6 O); H at 0.975 Å", "from_the_defect_Å": 0.98, "in_the_perfect_film": "In at 2.09 Å (5 O), In at 2.13 Å (5 O), In at 2.22 Å (6 O), In at 2.60 Å (6 O)", "moved_from_there_Å": 1.35, "in_the_perfect_film_in_r²SCAN": {"C_Q_MHz": -2.21, "η": 0.59}, "C_Q_MHz": {"r²SCAN": -6.4, "LAK": -6.71, "HSE06": -6.37}, "η": {"r²SCAN": 0.93, "LAK": 0.86, "HSE06": 0.99}}, {"nucleus": "¹¹⁵In of atom 36", "is": "a metal with a share of the trapped electrons", "neighbours": "O at 2.19, 2.23, 2.27 and 2.29 Å; nearest metal In at 3.10 Å", "from_the_defect_Å": 3.23, "in_the_perfect_film": "O at 2.09, 2.13, 2.15, 2.17 and 2.20 Å; nearest metal In at 3.32 Å", "moved_from_there_Å": 0.24, "s_electrons_gained_in_r²SCAN": 0.1, "in_the_perfect_film_in_r²SCAN": {"C_Q_MHz": 264, "η": 0.59}, "C_Q_MHz": {"r²SCAN": 265, "LAK": 271, "HSE06": 281}, "η": {"r²SCAN": 0.6, "LAK": 0.69, "HSE06": 0.63}}, {"nucleus": "¹¹⁵In of atom 25", "is": "a metal with a share of the trapped electrons", "neighbours": "O at 2.15, 2.16, 2.26 and 2.28 Å; nearest metal In at 3.10 Å", "from_the_defect_Å": 4.09, "in_the_perfect_film": "O at 2.11, 2.13, 2.13, 2.13 and 2.17 Å; nearest metal In at 3.17 Å", "moved_from_there_Å": 0.34, "s_electrons_gained_in_r²SCAN": 0.1, "in_the_perfect_film_in_r²SCAN": {"C_Q_MHz": 251, "η": 0.25}, "C_Q_MHz": {"r²SCAN": -201, "LAK": -187, "HSE06": -205}, "η": {"r²SCAN": 0.5, "LAK": 0.55, "HSE06": 0.5}}], "other_atoms_within_4_Å": {"columns": "the atom (and its neighbours), its distance from the defect in Å, C_Q in MHz in the perfect film in r²SCAN, the same here in r²SCAN, LAK and HSE06, and η here in r²SCAN", "rows": ["O 116 (In3) 2.36 4.81 4.04 3.78 4.23 0.86", "In 2 (6 O) 2.67 -199 183 182 192 0.66", "O 175 (In3) 2.75 4.24 4.09 3.84 4.24 0.56", "In 8 (6 O) 2.76 -211 254 252 265 0.85", "Zn 67 (4 O) 2.91 -17.6 17.3 17.8 17.7 0.86", "O 74 (In3) 3.00 4.86 4.02 3.70 4.28 0.55", "O 81 (In4) 3.00 3.38 2.68 2.45 2.91 0.60", "O 159 (In2Zn2) 3.00 1.57 1.67 1.63 1.69 0.10", "O 103 (In3Zn) 3.02 -1.32 -1.28 -1.21 -1.29 0.55", "In 30 (6 O) 3.27 286 236 234 246 0.47", "In 57 (6 O) 3.38 167 190 187 202 0.15", "O 112 (In4) 3.38 -3.31 -2.25 -2.10 -2.40 0.89", "In 7 (6 O) 3.65 262 279 275 290 0.62", "O 130 (In4) 3.70 1.43 2.22 2.02 2.29 0.83", "In 18 (5 O) 3.75 -190 -196 -194 -209 0.43", "In 19 (6 O) 3.78 -342 -320 -318 -338 0.61", "O 96 (In3Zn) 3.80 -1.74 1.68 1.62 -1.79 0.96", "O 128 (In2Zn2) 3.84 -2.08 -2.32 -2.15 -2.49 0.71"]}, "run_times": ["r²SCAN ground state, with core levels and field gradients, in VASP, 2 runs (177 to 178 atoms): 414 to 793 s each on 16 vCPUs (AMD EPYC).", "LAK ground state, with core levels and field gradients, in VASP (178 atoms): 751 s on 16 vCPUs (Intel Xeon).", "HSE06 ground state, with core levels and field gradients, in VASP (178 atoms): 3,468 s on 16 vCPUs (AMD EPYC)."]}